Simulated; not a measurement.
{"material": "amorphous Mo₇₀B₃₀", "nominal_atomic_percent": {"B": 30.0, "Mo": 70.0}, "how_its_cells_were_made": "The learned potential PET-MAD-S 1.6 cooled 6 melts of about 100 atoms (starting temperature 3900 to 4200 K) at 110 K/ps, with its pressure corrected to DFT's, to 45% of their starting temperature, and then to 300 K in a few ps. VASP, in r²SCAN at one k-point, without spin, then relaxed each glass's atoms and volume at 0 K. So fast a quench leaves more disorder than a real glass has, and the composition may really crystallise or unmix.", "cell": "Number 3 of 6. One cell's values scatter about the glass's.", "atoms_in_the_cell": {"B": 30, "Mo": 70}, "structure": {"method": "A learned potential's quench, relaxed in r²SCAN by VASP.", "cubic_cell_side_angstrom": 10.909, "positions_angstrom": {"B": [[3.64, 7.62, 1.13], [10.75, 2.53, 10.38], [8.58, 6.25, 8.78], [2.01, 7.66, 9.26], [0.52, 8.58, 3.74], [0.34, 0.82, 4.24], [0.62, 7.59, 10.4], [0.05, 8.96, 0.37], [4.99, 7.24, 7.78], [4.38, 2.03, 2.72], [4.96, 9.12, 8.13], [2.81, 5.33, 6.07], [3.82, 8.72, 5.01], [8.17, 7.99, 3.29], [1.88, 10.44, 7.2], [3.67, 2.1, 10.5], [0.78, 3.57, 0.82], [7.83, 8.32, 4.88], [5.48, 9.7, 9.79], [6.82, 5.3, 2.0], [3.96, 2.23, 4.41], [9.07, 2.22, 6.56], [5.35, 6.18, 9.32], [5.88, 1.7, 6.56], [8.59, 4.47, 8.91], [1.02, 5.04, 8.57], [9.3, 4.82, 4.3], [9.86, 3.99, 1.23], [6.01, 4.94, 5.46], [5.67, 0.74, 2.05]], "Mo": [[2.99, 8.41, 7.23], [0.36, 8.54, 6.44], [8.99, 4.96, 6.65], [1.83, 10.04, 4.95], [7.12, 7.63, 1.36], [2.19, 1.48, 5.8], [8.97, 1.15, 3.98], [10.69, 3.01, 4.97], [4.99, 5.85, 0.8], [5.99, 8.61, 6.13], [9.08, 6.08, 2.0], [9.01, 1.05, 8.67], [9.95, 7.01, 4.34], [3.22, 5.77, 8.21], [8.55, 2.82, 10.61], [5.87, 3.02, 1.28], [4.72, 4.02, 9.7], [4.32, 10.68, 3.73], [7.68, 0.45, 6.05], [5.21, 9.4, 1.1], [7.17, 2.86, 8.12], [0.66, 7.33, 1.83], [2.74, 8.88, 2.76], [6.12, 1.65, 4.14], [5.23, 4.34, 3.44], [10.37, 1.97, 2.0], [4.55, 6.48, 5.63], [7.3, 6.12, 4.22], [4.59, 3.52, 6.15], [2.22, 9.22, 0.23], [1.17, 1.23, 8.63], [2.14, 5.96, 10.81], [1.98, 3.52, 9.78], [7.66, 10.01, 10.57], [3.41, 10.63, 9.12], [3.13, 3.57, 1.38], [2.5, 4.07, 4.33], [10.39, 3.34, 8.16], [7.3, 5.32, 10.48], [5.01, 7.64, 3.24], [1.48, 1.31, 0.35], [0.43, 4.65, 2.82], [8.19, 3.59, 2.67], [4.12, 7.9, 9.86], [0.65, 10.39, 2.33], [0.59, 9.53, 8.94], [4.21, 2.0, 8.22], [7.5, 3.39, 5.34], [6.85, 7.93, 9.0], [8.96, 9.55, 8.01], [9.25, 7.78, 10.42], [7.82, 0.87, 1.59], [6.98, 9.93, 3.4], [9.34, 9.23, 1.93], [10.12, 0.07, 10.77], [3.09, 5.96, 2.62], [6.56, 5.5, 7.56], [3.64, 0.52, 1.17], [6.39, 10.87, 8.14], [0.53, 5.47, 6.08], [10.4, 5.15, 10.39], [10.65, 0.54, 6.54], [9.68, 9.69, 4.74], [4.33, 10.77, 6.36], [1.99, 7.09, 4.66], [5.76, 1.09, 10.42], [2.07, 1.78, 3.14], [8.59, 7.49, 6.78], [2.01, 3.52, 7.11], [10.87, 6.88, 8.29]]}}, "density": {"method": "The volume that VASP's r²SCAN gave after the learned potential's quench.", "known_error": "Against 31 measured amorphous metals it was 3% high on average, and its root-mean-square error in a change was 9%.", "g_per_cm3": 9.01}, "resistivity": {"method": "Calculated by the Kubo–Greenwood formula, in r²SCAN without spin, by our plane-wave PAW DFT code, at 500 eV on a shifted 3×3×3 mesh. The formula's delta function is broadened to a half-width of 0.1 eV at 1/e of its height. The conductivity is averaged over the axes. The structure is VASP's relaxed one, with no thermal motion, so the temperature enters only by the Fermi function. Spin–orbit coupling, localisation beyond the cell, and a real sample's impurities, voids and surfaces are left out.", "known_error": "It narrowly missed our bar on 93 measured amorphous metals with under 40% of Mn, Fe and Co. It was about 10% low on average, and the root-mean-square error of the logarithm was 26% (32% among films), against 53% for one constant. By a split made afterwards, the 71 that are based on transition metals give 21% against 28%, with 83% of clearly different pairs in the right order, where our bar is 85%. All ten that measure over 300 µΩ cm came out at 0.4 to 0.7 of that. Only one of the 93 held nitrogen, and none was a boride or phosphide of an early transition metal.", "cautions": ["Some of these results are doubtful; see the notes after them."], "at_300_k_microohm_cm": 139.0, "at_other_broadenings_microohm_cm": {"0.05 eV": 145.0, "0.2 eV": 130.0, "0.4 eV": 125.0}, "notes_on_the_results": {"cautions": ["In this cell, the program found no broadening at which the conductivity is level at 300 K.", "Among the checked alloys that were calculated at 100 to 200 µΩ cm, one constant did as well as this method (22%), so a small difference from another such alloy may not be real."]}}, "density_of_states": {"method": "Our sums over the same levels, in r²SCAN without spin, by our plane-wave PAW DFT code, each broadened by exp(−x²/s²) with s = 0.15 eV, and counting both spins.", "known_error": "It wasn't checked against measurements. A measured Sommerfeld coefficient is larger than the bare one, by the electrons' coupling to vibrations and spins.", "at_the_fermi_level_per_ev_and_atom": 0.56}, "run_times": ["r²SCAN ground state and Kubo–Greenwood sums in our DFT code (100 atoms): 143 s on 16 vCPUs (AMD EPYC)."]}